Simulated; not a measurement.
{"material": "amorphous SiO₂/largely crystalline HfO₂ with an oxide layer of 75% Nb and 25% Y", "family": "dipole layers between amorphous silica and largely crystalline hafnia", "design": {"dopant": "Y", "codopant": "Nb", "share": 75}, "added_cations_1e14_per_cm2": {"Nb": 5.44, "Y": 1.81}, "method": "Learned potentials made this structure. NEP89 quenched the two films, and PET-MAD relaxed them, and then, with every mass set to 25 u, melted the middle of the stack at 5000 K, held it at 3200 K for 4.5 ps, cooled it to 1400 K in 9 ps and then to 100 K, and relaxed it. r²SCAN at 500 eV (PAW, Γ point, dipole correction) then relaxed it for up to 12 steps, towards 0.12 eV/Å. Atoms tagged 0 stayed where the potentials put them, and those tagged 2 moved as one body. The undoped stacks' and crystalline oxides' values were calculated beforehand in the DFT code, with the same PAW files. A threshold shift is the vacuum step of a blank, which is the same stack with a layer of HfO₂, less this stack's.", "check_against_measurements": "This method missed its check: for six elements, differences between mean shifts were 0.32 V off, where 0.25 was allowed and predicting no change gives 0.44. That supports a large change's direction, and not its size. The other quantities are unchecked. No measured shift was compared for Nb. Measured with Y alone, in other stacks: −0.14 V for 0.1 nm of its oxide, and −0.22 V for 0.7 nm (Zheng et al., IEEE Transactions on Electron Devices, 2022).", "limits": "There is no silicon channel, gate metal or fixed charge, and the layer was put at the interface by hand. The potentials have no explicit long-range electrostatics. PET-MAD's energies favour large dipoles more than r²SCAN's do, so it probably exaggerates differences between layers. The slab's free faces can set its gap. The melt's height is fixed by an assumed volume for each oxide, which the added thickness mostly repeats.", "note": "This is one small glass. Its step scatters from glass to glass by 0.6 to 1.2 V, depending on the layer, so only the mean of many is a prediction. A state's shares are as the DFT code divides it among the atoms, and another division would give other shares.", "zero_of_the_shifts": "The blank only adds HfO₂ to HfO₂, which should shift nothing, yet its vacuum step lies 0.26 ± 0.05 V from that of the stack with no layer, for an unknown cause. So the zero of these shifts is unsure by about that much, and those from the blank were mostly more negative than the measured ones. This layer's mean shift is negative from the blank and positive from the stack with no layer, so the calculation doesn't show which way it moves a threshold.", "threshold_shift_of_all_cells_V": {"mean": -0.268, "standard_error": 0.062, "cells": 126, "mean_from_the_stack_with_no_layer": 0.007}, "r2SCAN": {"vacuum_step_hafnia_less_silica_eV": -1.151, "slab_gap_eV": 3.837, "highest_filled_state_shares": {"O": 0.95, "Si": 0.0, "Hf": 0.01, "Y": 0.0, "Nb": 0.03}, "lowest_empty_state_shares": {"O": 0.32, "Si": 0.0, "Hf": 0.04, "Y": 0.02, "Nb": 0.62}, "threshold_shift_V": -0.02, "largest_force_left_eV_per_angstrom": 1.529, "dopants": {"Nb": {"effective_coordination_number": 4.21, "oxygen_bond_angstrom": 1.905, "share_of_its_oxygens_on_Si": 0.08, "share_of_its_oxygens_on_Hf": 0.46}, "Y": {"effective_coordination_number": 4.51, "oxygen_bond_angstrom": 2.225, "share_of_its_oxygens_on_Si": 0.11, "share_of_its_oxygens_on_Hf": 0.33}}, "Si_O_Si_bridges": 48, "oxygens_on_one_Si": 1, "O_O_bonds": 0}, "structure_from_the_learned_potentials": {"cell_angstrom": [10.5, 10.5, 30.0], "elements": "O O O O O Si Si O O O O O O O Si O O Si O O O Si Si Si Si O O Si O O O Si O Si O O O O O O O Si O O O Si O Si O O Si Si O O Si O Si O O Si Si O O O Si O Si O O Si O Si Hf Hf Hf Hf Hf O O O O Hf O O Hf O Hf Hf Hf O O O O Hf O Hf O O O O O O O O O O O O O O O Hf Hf O Hf O Hf O O O Hf O Hf O O O O Hf O Hf O Hf Hf Hf O O O O O O O O O Hf Y O O Y O O Nb Nb O O O O Nb O O O O O Nb O O Nb O Nb O O", "tags": "11101111001111100001111010001011000001101101100001000001001011000110000121212121212221212211122211122221221121121221221211112211111121221221221111111111111111111111111111", "positions_angstrom": [[2.341, 7.474, 10.482], [2.57, 10.028, 10.596], [2.167, 4.555, 10.217], [6.349, 4.383, 5.941], [7.06, 8.941, 9.537], [3.12, 7.23, 11.88], [1.837, 4.518, 11.791], [4.703, 7.112, 11.612], [3.03, 7.819, 6.293], [0.044, 4.913, 8.671], [10.348, 0.301, 10.118], [8.023, 3.462, 12.288], [8.559, 9.916, 11.797], [6.142, 5.054, 11.702], [2.376, 10.018, 12.205], [4.617, 9.996, 6.461], [5.6, 1.878, 5.947], [1.66, 4.864, 8.728], [2.139, 3.711, 7.695], [2.391, 5.889, 12.492], [7.383, 7.478, 11.637], [6.515, 3.492, 11.675], [2.453, 8.802, 9.56], [7.954, 4.515, 6.205], [6.135, 6.542, 11.112], [3.749, 8.804, 8.642], [10.024, 2.492, 7.627], [2.183, 3.877, 6.074], [6.491, 2.89, 10.156], [4.959, 3.397, 8.02], [7.654, 9.859, 17.014], [9.501, 3.201, 11.671], [3.728, 3.622, 5.644], [8.817, 10.15, 6.341], [9.662, 0.844, 5.609], [1.021, 2.878, 5.479], [1.15, 9.013, 8.64], [5.346, 2.663, 12.485], [6.285, 6.487, 9.488], [2.187, 6.271, 8.132], [0.244, 4.224, 12.076], [3.873, 2.185, 11.946], [5.723, 0.973, 8.42], [9.505, 8.351, 10.029], [0.754, 10.076, 12.506], [6.803, 7.678, 8.492], [1.872, 5.429, 5.666], [10.202, 9.527, 9.124], [5.679, 7.827, 7.323], [3.282, 0.812, 12.609], [5.149, 3.364, 6.392], [10.038, 2.383, 5.999], [9.385, 9.998, 7.842], [8.171, 4.303, 7.82], [5.798, 0.552, 6.838], [4.042, 2.125, 10.304], [9.48, 3.697, 8.568], [8.848, 3.365, 5.459], [9.93, 1.756, 12.232], [4.233, 8.568, 7.128], [8.096, 8.685, 10.806], [9.295, 3.176, 10.072], [7.244, 10.468, 6.458], [8.555, 5.945, 5.688], [9.135, 7.288, 6.408], [2.712, 3.287, 12.444], [5.279, 2.33, 9.221], [8.223, 7.359, 7.767], [0.26, 7.228, 6.585], [1.817, 6.752, 6.621], [8.934, 8.699, 5.606], [9.986, 0.243, 11.701], [0.904, 1.369, 24.105], [5.315, 4.81, 20.441], [3.499, 3.12, 23.02], [10.342, 8.291, 20.484], [8.747, 6.62, 22.997], [6.692, 4.889, 18.745], [2.382, 4.868, 22.724], [3.781, 6.573, 20.817], [7.627, 4.87, 22.712], [2.484, 3.123, 19.384], [4.87, 3.124, 24.494], [7.312, 10.114, 24.53], [6.164, 1.368, 24.116], [8.994, 10.241, 20.861], [3.5, 6.621, 23.017], [7.33, 2.925, 18.41], [8.745, 10.119, 22.996], [2.056, 3.117, 24.541], [3.837, 1.778, 15.2], [10.371, 9.88, 17.005], [3.858, 1.51, 19.084], [6.164, 4.869, 24.114], [10.114, 3.119, 24.472], [0.908, 4.867, 24.107], [8.34, 6.875, 17.066], [2.926, 2.967, 17.26], [8.964, 8.374, 19.091], [4.909, 1.376, 22.535], [4.909, 8.37, 22.533], [7.313, 6.62, 24.528], [2.054, 6.62, 24.534], [3.766, 10.168, 20.866], [7.628, 8.369, 22.709], [10.156, 1.373, 22.515], [9.396, 5.256, 18.636], [8.33, 2.699, 16.68], [10.157, 8.373, 22.517], [9.408, 0.388, 14.867], [1.308, 1.459, 18.974], [6.166, 8.367, 24.112], [7.789, 6.608, 19.11], [7.312, 3.121, 24.53], [0.908, 8.37, 24.104], [1.02, 7.278, 17.897], [3.497, 10.123, 23.016], [4.868, 10.123, 24.488], [8.986, 6.502, 20.878], [2.053, 10.12, 24.538], [2.62, 10.323, 19.177], [6.297, 6.61, 20.626], [5.285, 1.314, 20.48], [6.281, 10.01, 20.571], [10.115, 6.621, 24.471], [4.868, 6.621, 24.493], [1.42, 4.763, 18.918], [5.088, 8.282, 20.343], [6.346, 3.019, 20.399], [2.599, 6.456, 19.056], [6.33, 1.147, 18.589], [10.403, 4.836, 20.39], [8.745, 3.12, 22.997], [10.256, 1.441, 20.358], [2.381, 1.372, 22.722], [10.156, 4.868, 22.519], [1.04, 3.119, 20.811], [2.383, 8.373, 22.724], [4.907, 4.874, 22.534], [1.01, 9.86, 20.271], [10.112, 10.125, 24.47], [7.628, 1.369, 22.719], [1.054, 6.695, 20.503], [7.697, 9.999, 19.054], [2.103, 3.397, 15.26], [5.353, 8.739, 15.597], [3.475, 6.512, 17.129], [3.338, 8.52, 16.182], [3.938, 4.628, 15.265], [6.398, 8.226, 18.685], [9.551, 1.26, 16.537], [10.318, 9.179, 15.308], [8.978, 1.247, 18.686], [6.052, 6.255, 16.187], [8.224, 8.485, 14.789], [2.931, 8.583, 12.779], [4.808, 5.116, 16.776], [10.349, 7.263, 15.423], [0.634, 4.827, 16.094], [5.638, 3.167, 17.127], [0.586, 2.069, 16.148], [9.056, 3.143, 20.683], [7.086, 8.251, 16.151], [1.616, 9.264, 14.999], [3.822, 3.194, 20.946], [4.281, 1.704, 16.914], [3.453, 8.414, 18.977], [10.299, 6.183, 16.98], [3.407, 10.438, 17.218], [4.019, 4.801, 18.875]]}, "structure_after_r2SCAN": {"cell_angstrom": [10.5, 10.5, 30.0], "elements": "O O O O O Si Si O O O O O O O Si O O Si O O O Si Si Si Si O O Si O O O Si O Si O O O O O O O Si O O O Si O Si O O Si Si O O Si O Si O O Si Si O O O Si O Si O O Si O Si Hf Hf Hf Hf Hf O O O O Hf O O Hf O Hf Hf Hf O O O O Hf O Hf O O O O O O O O O O O O O O O Hf Hf O Hf O Hf O O O Hf O Hf O O O O Hf O Hf O Hf Hf Hf O O O O O O O O O Hf Y O O Y O O Nb Nb O O O O Nb O O O O O Nb O O Nb O Nb O O", "tags": "11101111001111100001111010001011000001101101100001000001001011000110000121212121212221212211122211122221221121121221221211112211111121221221221111111111111111111111111111", "positions_angstrom": [[2.354, 7.414, 10.477], [2.469, 9.929, 10.778], [2.214, 4.552, 10.191], [6.349, 4.383, 5.941], [7.049, 8.939, 9.531], [3.133, 7.189, 11.875], [1.887, 4.426, 11.747], [4.715, 7.111, 11.585], [3.03, 7.819, 6.293], [0.044, 4.913, 8.671], [10.374, 0.273, 10.134], [8.066, 3.555, 12.264], [8.55, 9.892, 11.77], [6.125, 5.042, 11.652], [2.442, 10.023, 12.476], [4.617, 9.996, 6.461], [5.6, 1.878, 5.947], [1.66, 4.864, 8.728], [2.139, 3.711, 7.695], [2.459, 5.788, 12.523], [7.396, 7.454, 11.616], [6.576, 3.506, 11.622], [2.45, 8.811, 9.619], [7.954, 4.515, 6.205], [6.138, 6.532, 11.091], [3.749, 8.804, 8.642], [10.024, 2.492, 7.627], [2.183, 3.877, 6.074], [6.563, 2.907, 10.1], [4.959, 3.397, 8.02], [8.428, 11.115, 16.834], [9.518, 3.205, 11.652], [3.728, 3.622, 5.644], [8.817, 10.15, 6.341], [9.662, 0.844, 5.609], [1.021, 2.878, 5.479], [1.15, 9.013, 8.64], [5.454, 2.638, 12.414], [6.288, 6.478, 9.469], [2.187, 6.271, 8.132], [0.3, 4.177, 12.037], [3.986, 2.154, 11.895], [5.723, 0.973, 8.42], [9.498, 8.338, 10.009], [0.723, 10.177, 12.635], [6.803, 7.678, 8.492], [1.872, 5.429, 5.666], [10.202, 9.527, 9.124], [5.679, 7.827, 7.323], [3.57, 0.736, 12.506], [5.149, 3.364, 6.392], [10.038, 2.383, 5.999], [9.385, 9.998, 7.842], [8.171, 4.303, 7.82], [5.798, 0.552, 6.838], [4.088, 2.145, 10.255], [9.48, 3.697, 8.568], [8.848, 3.365, 5.459], [9.838, 1.738, 12.162], [4.233, 8.568, 7.128], [8.092, 8.672, 10.788], [9.307, 3.173, 10.058], [7.244, 10.468, 6.458], [8.555, 5.945, 5.688], [9.135, 7.288, 6.408], [2.802, 3.232, 12.357], [5.32, 2.345, 9.204], [8.223, 7.359, 7.767], [0.26, 7.228, 6.585], [1.817, 6.752, 6.621], [8.934, 8.699, 5.606], [9.969, 0.224, 11.696], [1.62, 2.618, 23.874], [6.029, 6.101, 20.235], [4.215, 4.368, 22.789], [11.123, 9.521, 20.25], [9.463, 7.868, 22.766], [7.441, 6.139, 18.6], [3.099, 6.117, 22.493], [4.511, 7.829, 20.589], [8.344, 6.119, 22.481], [3.235, 4.382, 19.134], [5.586, 4.372, 24.262], [8.028, 11.362, 24.299], [6.88, 2.617, 23.885], [9.754, 11.47, 20.658], [4.216, 7.87, 22.786], [8.308, 4.291, 18.477], [9.461, 11.368, 22.765], [2.772, 4.366, 24.31], [4.43, 3.117, 14.902], [11.382, 11.055, 16.509], [4.706, 2.767, 18.78], [6.88, 6.118, 23.882], [10.83, 4.368, 24.241], [1.625, 6.116, 23.876], [9.048, 8.152, 16.867], [3.612, 4.315, 17.012], [9.743, 9.609, 18.871], [5.625, 2.624, 22.303], [5.626, 9.618, 22.302], [8.029, 7.868, 24.296], [2.771, 7.868, 24.302], [4.512, 11.451, 20.622], [8.345, 9.618, 22.478], [10.872, 2.622, 22.284], [10.108, 6.521, 18.426], [9.185, 3.956, 16.701], [10.873, 9.622, 22.286], [9.974, 1.656, 14.705], [2.145, 2.702, 18.729], [6.882, 9.616, 23.88], [8.51, 7.885, 18.92], [8.028, 4.369, 24.298], [1.624, 9.619, 23.873], [1.687, 8.572, 17.801], [4.214, 11.371, 22.785], [5.584, 11.371, 24.257], [9.729, 7.752, 20.654], [2.77, 11.369, 24.306], [3.43, 11.582, 18.906], [7.032, 7.896, 20.431], [6.069, 2.598, 20.269], [7.018, 11.242, 20.394], [10.831, 7.869, 24.24], [5.584, 7.87, 24.262], [2.166, 6.029, 18.708], [5.826, 9.558, 20.132], [7.062, 4.356, 20.357], [3.338, 7.732, 18.821], [7.382, 2.515, 18.643], [11.168, 6.1, 20.148], [9.462, 4.369, 22.766], [11.1, 2.595, 20.098], [3.097, 2.62, 22.491], [10.873, 6.116, 22.288], [1.742, 4.352, 20.558], [3.1, 9.622, 22.492], [5.623, 6.123, 22.303], [1.781, 11.117, 20.01], [10.828, 11.374, 24.239], [8.344, 2.618, 22.487], [1.81, 7.915, 20.333], [8.475, 11.243, 18.898], [2.758, 4.742, 14.996], [6.047, 9.986, 15.46], [4.114, 7.779, 16.859], [3.987, 9.783, 15.859], [4.659, 5.917, 14.994], [7.158, 9.502, 18.479], [10.333, 2.473, 16.364], [10.964, 10.422, 14.844], [10.008, 2.203, 18.41], [6.733, 7.514, 16.102], [8.88, 9.732, 14.573], [2.922, 8.462, 12.842], [5.478, 6.338, 16.552], [11.057, 8.571, 15.277], [1.328, 6.127, 15.927], [6.323, 4.366, 16.913], [1.326, 3.311, 15.846], [9.756, 4.335, 20.149], [7.79, 9.527, 16.0], [2.313, 10.354, 14.27], [4.525, 4.447, 20.7], [4.93, 3.033, 16.598], [4.224, 9.671, 18.736], [11.01, 7.473, 16.814], [4.087, 11.702, 16.91], [4.76, 6.092, 18.624]]}, "run_times": ["melt and quench of 2 cells with the learned potential PET-MAD, 64 runs (170 atoms): 3,307 to 7,091 s each on 4 vCPUs (AMD EPYC, Intel Xeon).", "r²SCAN relaxation, 127 runs (170 atoms): 112 to 1,051 s each on 16 vCPUs (AMD EPYC, Intel Xeon).", "HSE06 single point, 4 runs (170 atoms): 429 to 949 s each on 16 vCPUs (AMD EPYC, Intel Xeon)."]}